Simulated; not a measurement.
{"formula": "KZnSbS3", "space_group": "P2_1/m", "property": "refractive index and optical absorption", "method": {"name": "r²SCAN+rVV10 by independent particles, moved to HSE06's gap, without excitons, local fields, phonons or spin–orbit coupling", "program": "dft", "known_error": "In our tests on 54 crystals with direct gaps over 1.2 eV, it missed the refractive index measured below the gap by 3% on average, while Abbe numbers were about a quarter too high, and absorption near the edge was often only half the measured."}, "notes": ["If p, d or f levels of Sb form a band edge, spin–orbit coupling mixes them, which can shrink the spread between polarisations.", "The onsets share the error of HSE06's gap. In our tests on 150 semiconductors to which it gave 1 to 4 eV, HSE06 missed the measured gap by 0.3 eV on average, and was up to about 1 eV too narrow in ionic ones.", "Coordinates of k are in the reciprocal axes of the conventional cell.", "The remaining notes are on the crystal's structure and ground state.", "The gap in r²SCAN+rVV10 is typically 20 to 30% too narrow, by our tests."], "caution": "Some of these results are doubtful; see the notes after them.", "structure": {"cell": {"a": 8.931, "b": 3.913, "c": 9.2, "beta": 99.25}, "sites": [["K", "2e", 0.1538, 0.25, 0.2063], ["Zn", "2e", 0.0967, 0.25, 0.5938], ["Sb", "2e", 0.6388, 0.25, 0.15], ["S", "2e", 0.1534, 0.25, 0.8516], ["S", "2e", 0.5939, 0.25, 0.8811], ["S", "2e", 0.8258, 0.25, 0.5145]], "relaxed_in": "r²SCAN+rVV10", "starting_structure": "a calculated one from the Alexandria database"}, "values": {"refractive_index_at_long_wavelengths": 2.45, "electronic_permittivity": 5.99, "refractive_index_at_589_nm": 2.66, "refractive_index_at_589_nm_by_polarisation": {"at 17° from c": 2.31, "at 26° from a": 2.77, "along b": 2.87}, "birefringence_at_long_wavelengths": 0.398, "birefringence_at_589_nm": 0.562, "abbe_number": null, "onset_of_direct_absorption_at_1_per_μm_eV": 2.73, "onset_above_band_gap_eV": 0.14, "onset_of_direct_absorption_at_10_per_μm_eV": 3.21, "direct_absorption_at_589_nm_per_μm": 0, "efficiency_of_an_ideal_solar_cell_0.5_μm_thick_by_direct_absorption_percent": 7.7}, "ground_state": {"method": "r²SCAN+rVV10", "program": "dft", "energy_above_hull_meV_per_atom": 57, "magnetic_order": "none"}, "notes_on_the_results": {"notes": ["Every transition is moved up by 0.46 eV, which makes the least direct gap 2.70 eV, as in HSE06. The band gap in HSE06 is 2.59 eV, and without phonons nothing is absorbed between the two.", "The transition across r²SCAN+rVV10's least direct gap, at the zone-boundary point k = (0.5, 0, 0), is allowed: its Kane energy 2|p|²/m is 1.02 eV, as a mean over polarisations.", "Some polarisation reaches 1 per μm at 2.70 eV, and at 3.04 eV all of them do, a spread of 0.34 eV. The first polarisation lies nearly perpendicular to the bc plane and the last along c, 80° apart.", "Up to 10 eV, the mean ε₂, smoothed by 0.1 eV, has peaks of 9.3 at 4.9 eV and 6.3 at 6.9 eV.", "The mean index rises by 0.2235 from 656 to 486 nm, for an Abbe number of 7.4, which doesn't count, since the crystal absorbs at or near those wavelengths.", "Sunlight (AM1.5G) offers 5.2 mA/cm² above the band gap of 2.59 eV, of which a film 500 nm thick on a mirror, with no reflection at its front, absorbs 3.6 by direct transitions. With only the radiative loss of a perfect absorber with that gap, a film's efficiency would be 7.7%.", "Spin–orbit coupling, which is left out, narrows the least direct gap by 0.08 eV, and may move the onsets by as much."]}, "run_times": {"this_property": ["HSE06 single point with band energies (12 atoms, 36 k-points, bands at 4 k-points): 27 s on 16 vCPUs (Intel Xeon).", "r²SCAN+rVV10 single point with independent-particle optics (12 atoms, 60 k-points, 30-point k-mesh for the optics, 112 bands, k·p interpolation between the k-points): 1.8 min on 4 vCPUs (Intel Xeon).", "r²SCAN+rVV10 single point with independent-particle optics (12 atoms, 60 k-points, 1 k-point for the optics, 22 empty bands): 67 s on 4 vCPUs (Intel Xeon).", "Together these used 19 vCPU-minutes."]}}